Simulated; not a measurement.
{"material": "amorphous Pr₀.₇Al₀.₃O₁.₅ on Ge₇Sn", "family": "amorphous insulators on silicon, germanium and other cubic channels", "design": {"channel": "Ge7Sn", "host": "Pr", "guest": "Al", "share": 0.3, "nitrogen": 0}, "what": "one periodic stack of amorphous Pr₀.₇Al₀.₃O₁.₅ and Ge₇Sn(001), with two interfaces", "formula": "Al15Pr35Sn12Ge76O91", "method": "A stack is periodic, with two abrupt interfaces on Ge₇Sn(001), and has no native oxide, interlayer, hydrogen or fixed charge. The insulator has just enough extra anions to take the electrons of the faces' cut bonds. The channel is an unstrained, ordered cell of eight atoms, and not a random alloy. The insulator was melted and quenched between the faces by the learned potential PET-MAD, with every mass set to 25 u, under restraints that keep the channel whole, its back bonds free of anions, the anions apart and the film unpolarised. Then r²SCAN relaxed it for up to about eight steps at one k-point, with the channel's inner planes held, and lined up the two sides by the potentials at their atoms. The insulator's edges are medians over 6 cells of the glass alone, which PET-MAD quenched and r²SCAN relaxed. They are from PBE0 with 1/ε∞ of exact exchange, in one snapshot of PET-MAD's zero-point and 300 K vibrations. The channel's edges are HSE06's at r²SCAN's lattice, with the valence edge raised as spin–orbit coupling raises r²SCAN's. The code is our DFT code, but for the channel's lattice and spin–orbit shift and the glass's ε∞, which are VASP's.", "check_against_measurements": {"summary": "This method failed its check, against internal photoemission from one group on 12 channels and photoemission from seven groups on silicon. Between channels, a change in the insulator's conduction edge over the channel's valence edge was 0.68 eV off (root mean square), where 0.5 was allowed and predicting no change gives 0.70. A change of insulator was 0.69 eV off for electrons, against 0.64, and 0.87 for holes, against 0.92. Without silica, both were about twice as far off as predicting no change. Against internal photoemission, the conduction edges of insulators other than silica lay 0.5 eV too low on silicon, on average, and 0.5 eV too high on germanium. Barriers for holes were 0.7 eV too high on average, and Al₂O₃'s and HfO₂'s on silicon 0.9 to 2.3 eV too high. Nine of the alloy channels weren't compared, SiGe among them. The channel's gap, which the barrier for electrons subtracts, is unchecked, as are the density, the permittivity and the bonds.", "properties": {}}, "known_limit": "Where our DFT code holds a lanthanide's 4f shell in the core, it uses pslibrary's PAW files with an added f projector. That projector was set by agreement with VASP, so a repeat in VASP isn't wholly independent.", "caveats": ["The potential feels no long-range field, and it sets where the ions near the interface end up, and so the interface's dipole. Melting eight pairs again in r²SCAN moved their mean barriers by up to 0.7 eV, and the standard errors leave that out.", "A stack has a gap if r²SCAN gives it over 0.3 eV at its one k-point. The others are averaged in, and the mean is unsound if they are the majority.", "The learned potential treated Pr as La. DFT has Pr with its 4f shell in the core, so the edges leave out any 4f levels.", "By our own rule, a cell is partly crystallised if its cations' strongest Bragg peak is over half a perfect crystal's. Glassy ones have 0.15 to 0.4 of it, and some lie between.", "The hybrid's gaps of these glasses can miss those of real films by about 2 eV either way. Silica's is 9.9 eV against a measured 8.9 (Afanas'ev and Stesmans, 2000)."], "caution": "Some of these results are doubtful; see the notes after them.", "this_stack": {"electron_barrier_ev": 3.44, "hole_barrier_ev": 1.89, "r2scan_gap_at_one_k_point_ev": 0.471}, "mean_of_all_stacks": {"electron_barrier_ev": 3.337, "hole_barrier_ev": 1.992, "percent_with_a_gap": 80.0}, "partly_crystallised": false, "strongest_bragg_peak_of_the_cations": 0.169, "mean_atom_of_the_channel_faces": {"bonds_to_insulator_anions": 1.938, "bonds_to_insulator_cations": 0.0, "bonds_along_the_face": 0.0, "share_with_under_four_bonds": 0.062}, "largest_force_left_ev_angstrom": 0.077, "quench_ps": 13.8, "structure_from_learned_potential": {"lattice_angstrom": [[11.592, 0.0, 0.0], [0.0, 11.592, 0.0], [0.0, 0.0, 33.705]], "sites_fractional": [["Ge", 0.9707, 0.9765, 0.4382], ["Ge", 0.2731, 0.283, 0.431], ["Ge", 0.0491, 0.5176, 0.4392], ["Ge", 0.2402, 0.7501, 0.4467], ["Ge", 0.5512, 0.0174, 0.4303], ["Ge", 0.7549, 0.237, 0.4168], ["Ge", 0.4981, 0.4699, 0.4299], ["Ge", 0.7735, 0.7591, 0.4336], ["Ge", 0.1392, 0.3872, 0.3871], ["Sn", 0.3799, 0.1197, 0.3922], ["Ge", 0.1243, 0.8639, 0.3956], ["Sn", 0.3756, 0.6379, 0.3937], ["Ge", 0.6248, 0.3692, 0.3828], ["Sn", 0.8995, 0.1109, 0.3804], ["Ge", 0.6375, 0.8665, 0.3874], ["Sn", 0.8927, 0.6163, 0.3908], ["Ge", 0.0157, 0.2644, 0.3435], ["Ge", 0.2422, 0.9923, 0.3484], ["Ge", 0.0068, 0.755, 0.3451], ["Ge", 0.2562, 0.5078, 0.3441], ["Ge", 0.4985, 0.2477, 0.3429], ["Ge", 0.7476, 0.9931, 0.3421], ["Ge", 0.5054, 0.7543, 0.3452], ["Ge", 0.7501, 0.4992, 0.3448], ["Ge", 0.125, 0.125, 0.3024], ["Ge", 0.375, 0.375, 0.3024], ["Ge", 0.125, 0.625, 0.3024], ["Ge", 0.375, 0.875, 0.3024], ["Ge", 0.625, 0.125, 0.3024], ["Ge", 0.875, 0.375, 0.3024], ["Ge", 0.625, 0.625, 0.3024], ["Ge", 0.875, 0.875, 0.3024], ["Ge", 0.0041, 0.9959, 0.2608], ["Ge", 0.2459, 0.2541, 0.2608], ["Ge", 0.0041, 0.4959, 0.2608], ["Ge", 0.2459, 0.7541, 0.2608], ["Ge", 0.5041, 0.9959, 0.2608], ["Ge", 0.7459, 0.2541, 0.2608], ["Ge", 0.5041, 0.4959, 0.2608], ["Ge", 0.7459, 0.7541, 0.2608], ["Ge", 0.125, 0.375, 0.2164], ["Sn", 0.375, 0.125, 0.2164], ["Ge", 0.125, 0.875, 0.2164], ["Sn", 0.375, 0.625, 0.2164], ["Ge", 0.625, 0.375, 0.2164], ["Sn", 0.875, 0.125, 0.2164], ["Ge", 0.625, 0.875, 0.2164], ["Sn", 0.875, 0.625, 0.2164], ["Ge", 0.0041, 0.2541, 0.172], ["Ge", 0.2459, 0.9959, 0.172], ["Ge", 0.0041, 0.7541, 0.172], ["Ge", 0.2459, 0.4959, 0.172], ["Ge", 0.5041, 0.2541, 0.172], ["Ge", 0.7459, 0.9959, 0.172], ["Ge", 0.5041, 0.7541, 0.172], ["Ge", 0.7459, 0.4959, 0.172], ["Ge", 0.125, 0.125, 0.1304], ["Ge", 0.375, 0.375, 0.1304], ["Ge", 0.125, 0.625, 0.1304], ["Ge", 0.375, 0.875, 0.1304], ["Ge", 0.625, 0.125, 0.1304], ["Ge", 0.875, 0.375, 0.1304], ["Ge", 0.625, 0.625, 0.1304], ["Ge", 0.875, 0.875, 0.1304], ["Ge", 0.004, 0.9961, 0.0858], ["Ge", 0.2465, 0.2512, 0.0902], ["Ge", 0.9991, 0.502, 0.0908], ["Ge", 0.2448, 0.7517, 0.0881], ["Ge", 0.5004, 0.9985, 0.0875], ["Ge", 0.7515, 0.2462, 0.087], ["Ge", 0.5054, 0.5005, 0.0867], ["Ge", 0.7411, 0.7539, 0.0891], ["Ge", 0.1241, 0.3806, 0.0518], ["Sn", 0.3572, 0.1141, 0.0426], ["Ge", 0.1155, 0.859, 0.0422], ["Sn", 0.379, 0.6367, 0.0405], ["Ge", 0.6317, 0.3736, 0.0449], ["Sn", 0.8773, 0.12, 0.0372], ["Ge", 0.6204, 0.8723, 0.0447], ["Sn", 0.8712, 0.6267, 0.0446], ["Ge", 0.0137, 0.2743, 0.0028], ["Ge", 0.2517, 0.9533, 0.9971], ["Ge", 0.9674, 0.7684, 0.9938], ["Ge", 0.239, 0.4947, 0.0047], ["Ge", 0.4698, 0.283, 0.0088], ["Ge", 0.7513, 0.9681, 0.9978], ["Ge", 0.492, 0.7785, 0.9925], ["Ge", 0.7825, 0.4638, 0.0005], ["Pr", 0.4876, 0.0481, 0.9292], ["O", 0.2933, 0.1431, 0.8986], ["O", 0.3831, 0.8853, 0.9762], ["O", 0.2033, 0.7531, 0.6717], ["Pr", 0.7246, 0.9897, 0.6059], ["Pr", 0.4615, 0.9214, 0.542], ["O", 0.8327, 0.0941, 0.8467], ["O", 0.9809, 0.1065, 0.7478], ["Al", 0.5254, 0.4832, 0.7416], ["O", 0.8443, 0.015, 0.6766], ["Al", 0.8404, 0.2737, 0.5867], ["O", 0.4022, 0.1916, 0.819], ["Pr", 0.0417, 0.7724, 0.8807], ["O", 0.7255, 0.3168, 0.8553], ["O", 0.6376, 0.6094, 0.6072], ["O", 0.167, 0.9831, 0.9561], ["O", 0.0549, 0.959, 0.8672], ["O", 0.6872, 0.9442, 0.8114], ["O", 0.6958, 0.1999, 0.7673], ["O", 0.662, 0.1274, 0.4387], ["Pr", 0.5482, 0.2726, 0.5662], ["Pr", 0.6066, 0.1295, 0.8297], ["Al", 0.0247, 0.4225, 0.7542], ["Pr", 0.0789, 0.0057, 0.7981], ["O", 0.183, 0.2366, 0.6453], ["O", 0.8846, 0.3723, 0.5491], ["O", 0.1695, 0.3851, 0.874], ["O", 0.575, 0.841, 0.5925], ["O", 0.6731, 0.2789, 0.5155], ["O", 0.8398, 0.8342, 0.8756], ["O", 0.2802, 0.9922, 0.8223], ["O", 0.6594, 0.0048, 0.9595], ["O", 0.9131, 0.3851, 0.9845], ["O", 0.0639, 0.3566, 0.709], ["O", 0.1409, 0.3778, 0.7876], ["Pr", 0.7189, 0.4784, 0.6518], ["O", 0.738, 0.4995, 0.9521], ["O", 0.6489, 0.4388, 0.7677], ["Pr", 0.938, 0.7311, 0.7643], ["O", 0.9181, 0.2395, 0.9105], ["Pr", 0.0007, 0.1601, 0.6822], ["O", 0.4008, 0.4078, 0.7583], ["O", 0.7486, 0.314, 0.6977], ["O", 0.1237, 0.4607, 0.6184], ["O", 0.3772, 0.1662, 0.7079], ["O", 0.5401, 0.4513, 0.6899], ["Al", 0.0955, 0.3202, 0.8334], ["O", 0.3763, 0.5772, 0.828], ["O", 0.7062, 0.3129, 0.6098], ["O", 0.5696, 0.0433, 0.6528], ["O", 0.9526, 0.2733, 0.6228], ["Pr", 0.3526, 0.3906, 0.8233], ["O", 0.1977, 0.8808, 0.747], ["O", 0.7411, 0.6787, 0.4754], ["O", 0.188, 0.245, 0.4705], ["O", 0.1887, 0.4989, 0.9552], ["O", 0.9982, 0.8163, 0.6992], ["Pr", 0.2649, 0.7039, 0.795], ["O", 0.9067, 0.9139, 0.7962], ["O", 0.8306, 0.1336, 0.5669], ["O", 0.5407, 0.9767, 0.4795], ["O", 0.8641, 0.6328, 0.5659], ["Al", 0.5489, 0.7215, 0.6223], ["O", 0.0489, 0.6945, 0.6075], ["O", 0.3067, 0.9486, 0.5871], ["O", 0.9706, 0.0594, 0.4813], ["Pr", 0.0245, 0.2471, 0.5058], ["O", 0.0533, 0.5711, 0.7451], ["Pr", 0.7386, 0.074, 0.5076], ["Al", 0.1409, 0.8727, 0.6974], ["Al", 0.2922, 0.1257, 0.8468], ["O", 0.2366, 0.6057, 0.5585], ["Al", 0.7492, 0.3346, 0.7494], ["O", 0.4317, 0.4366, 0.5565], ["O", 0.123, 0.3112, 0.5597], ["O", 0.9994, 0.4603, 0.4845], ["Pr", 0.7903, 0.0312, 0.7485], ["Pr", 0.6192, 0.3623, 0.9116], ["O", 0.565, 0.7778, 0.6714], ["Pr", 0.4462, 0.6334, 0.8884], ["Pr", 0.2639, 0.3376, 0.7137], ["O", 0.4915, 0.2517, 0.958], ["O", 0.637, 0.5803, 0.877], ["O", 0.4828, 0.725, 0.5261], ["O", 0.9506, 0.3401, 0.8429], ["Pr", 0.2947, 0.3287, 0.9299], ["O", 0.5661, 0.499, 0.475], ["O", 0.7829, 0.8266, 0.7245], ["Pr", 0.2313, 0.7687, 0.6006], ["Pr", 0.6221, 0.7795, 0.7706], ["Al", 0.8192, 0.9409, 0.839], ["O", 0.2779, 0.5128, 0.6821], ["O", 0.1081, 0.2595, 0.9614], ["Pr", 0.3824, 0.5697, 0.5111], ["Al", 0.096, 0.3117, 0.6108], ["Pr", 0.3162, 0.0796, 0.6419], ["O", 0.1455, 0.0072, 0.6735], ["O", 0.4032, 0.6661, 0.6243], ["Al", 0.5361, 0.9245, 0.683], ["O", 0.55, 0.7312, 0.9468], ["O", 0.4269, 0.8386, 0.7943], ["Al", 0.854, 0.2358, 0.8635], ["Al", 0.8623, 0.8622, 0.6807], ["O", 0.4365, 0.2747, 0.6292], ["O", 0.9885, 0.702, 0.9477], ["Pr", 0.6916, 0.7211, 0.5426], ["O", 0.3765, 0.3866, 0.45], ["O", 0.8832, 0.5882, 0.6525], ["O", 0.5816, 0.1783, 0.8925], ["O", 0.3113, 0.7763, 0.8631], ["Pr", 0.9968, 0.436, 0.9167], ["O", 0.3584, 0.39, 0.9964], ["O", 0.154, 0.6181, 0.4591], ["O", 0.4839, 0.9725, 0.867], ["O", 0.9035, 0.5783, 0.8812], ["O", 0.8324, 0.8175, 0.6314], ["Pr", 0.5641, 0.2332, 0.6811], ["Pr", 0.3748, 0.0036, 0.7508], ["O", 0.4932, 0.6318, 0.7476], ["Pr", 0.0746, 0.5785, 0.6739], ["O", 0.7743, 0.6701, 0.7936], ["Al", 0.3831, 0.8933, 0.8416], ["Pr", 0.3377, 0.4601, 0.6142], ["O", 0.57, 0.9608, 0.7328], ["Pr", 0.7603, 0.6932, 0.9167], ["O", 0.4332, 0.4284, 0.8928], ["O", 0.8794, 0.4001, 0.7664], ["O", 0.8477, 0.8599, 0.9768], ["Pr", 0.7637, 0.4362, 0.4969], ["Pr", 0.0757, 0.1018, 0.9114], ["Pr", 0.7859, 0.4982, 0.8256], ["Al", 0.8967, 0.6907, 0.6131], ["O", 0.3828, 0.9169, 0.6872], ["O", 0.5759, 0.0768, 0.5594], ["O", 0.8387, 0.2957, 0.4554], ["O", 0.847, 0.8879, 0.45], ["O", 0.0858, 0.7418, 0.8157], ["O", 0.1478, 0.1772, 0.8359], ["Pr", 0.0446, 0.5304, 0.5563], ["O", 0.7453, 0.906, 0.5419], ["Pr", 0.3839, 0.6873, 0.6931]]}, "structure_after_r2scan": {"lattice_angstrom": [[11.592, 0.0, 0.0], [0.0, 11.592, 0.0], [0.0, 0.0, 33.705]], "sites_fractional": [["Ge", 0.9654, 0.9843, 0.4392], ["Ge", 0.268, 0.288, 0.4332], ["Ge", 0.0402, 0.516, 0.4394], ["Ge", 0.2302, 0.7505, 0.4482], ["Ge", 0.5466, 0.0219, 0.432], ["Ge", 0.7503, 0.243, 0.4202], ["Ge", 0.495, 0.4734, 0.43], ["Ge", 0.7709, 0.7599, 0.4359], ["Ge", 0.1354, 0.3873, 0.3872], ["Sn", 0.3756, 0.1243, 0.3928], ["Ge", 0.1235, 0.8673, 0.3941], ["Sn", 0.3714, 0.6415, 0.3934], ["Ge", 0.6225, 0.372, 0.3828], ["Sn", 0.8917, 0.1175, 0.381], ["Ge", 0.6335, 0.8697, 0.3887], ["Sn", 0.8865, 0.6188, 0.3908], ["Ge", 0.0151, 0.2635, 0.3432], ["Ge", 0.2418, 0.9938, 0.3477], ["Ge", 0.0056, 0.7558, 0.3454], ["Ge", 0.2547, 0.5076, 0.3447], ["Ge", 0.4984, 0.2477, 0.3433], ["Ge", 0.7464, 0.9919, 0.3431], ["Ge", 0.5053, 0.7547, 0.3451], ["Ge", 0.7493, 0.4987, 0.3443], ["Ge", 0.125, 0.125, 0.3024], ["Ge", 0.375, 0.375, 0.3024], ["Ge", 0.125, 0.625, 0.3024], ["Ge", 0.375, 0.875, 0.3024], ["Ge", 0.625, 0.125, 0.3024], ["Ge", 0.875, 0.375, 0.3024], ["Ge", 0.625, 0.625, 0.3024], ["Ge", 0.875, 0.875, 0.3024], ["Ge", 0.0041, 0.9959, 0.2608], ["Ge", 0.2459, 0.2541, 0.2608], ["Ge", 0.0041, 0.4959, 0.2608], ["Ge", 0.2459, 0.7541, 0.2608], ["Ge", 0.5041, 0.9959, 0.2608], ["Ge", 0.7459, 0.2541, 0.2608], ["Ge", 0.5041, 0.4959, 0.2608], ["Ge", 0.7459, 0.7541, 0.2608], ["Ge", 0.125, 0.375, 0.2164], ["Sn", 0.375, 0.125, 0.2164], ["Ge", 0.125, 0.875, 0.2164], ["Sn", 0.375, 0.625, 0.2164], ["Ge", 0.625, 0.375, 0.2164], ["Sn", 0.875, 0.125, 0.2164], ["Ge", 0.625, 0.875, 0.2164], ["Sn", 0.875, 0.625, 0.2164], ["Ge", 0.0041, 0.2541, 0.172], ["Ge", 0.2459, 0.9959, 0.172], ["Ge", 0.0041, 0.7541, 0.172], ["Ge", 0.2459, 0.4959, 0.172], ["Ge", 0.5041, 0.2541, 0.172], ["Ge", 0.7459, 0.9959, 0.172], ["Ge", 0.5041, 0.7541, 0.172], ["Ge", 0.7459, 0.4959, 0.172], ["Ge", 0.125, 0.125, 0.1304], ["Ge", 0.375, 0.375, 0.1304], ["Ge", 0.125, 0.625, 0.1304], ["Ge", 0.375, 0.875, 0.1304], ["Ge", 0.625, 0.125, 0.1304], ["Ge", 0.875, 0.375, 0.1304], ["Ge", 0.625, 0.625, 0.1304], ["Ge", 0.875, 0.875, 0.1304], ["Ge", 0.003, 0.9978, 0.0865], ["Ge", 0.2459, 0.2517, 0.0906], ["Ge", 0.9979, 0.5026, 0.0914], ["Ge", 0.2444, 0.7521, 0.0885], ["Ge", 0.4999, 0.9985, 0.0885], ["Ge", 0.7501, 0.2467, 0.0871], ["Ge", 0.5037, 0.5032, 0.0866], ["Ge", 0.7423, 0.7518, 0.0895], ["Ge", 0.1208, 0.3791, 0.0531], ["Sn", 0.3595, 0.1164, 0.0428], ["Ge", 0.1162, 0.8628, 0.0435], ["Sn", 0.3752, 0.6381, 0.0394], ["Ge", 0.629, 0.3737, 0.0452], ["Sn", 0.8761, 0.1201, 0.0368], ["Ge", 0.6184, 0.8706, 0.0471], ["Sn", 0.8721, 0.6264, 0.0439], ["Ge", 0.0109, 0.2771, 0.0034], ["Ge", 0.2502, 0.96, 0.9984], ["Ge", 0.9681, 0.7702, 0.9942], ["Ge", 0.2331, 0.4929, 0.0063], ["Ge", 0.4657, 0.2869, 0.0088], ["Ge", 0.7464, 0.9646, 0.0005], ["Ge", 0.4893, 0.7848, 0.9932], ["Ge", 0.779, 0.4647, 0.0011], ["Pr", 0.4898, 0.06, 0.9299], ["O", 0.2896, 0.1457, 0.9011], ["O", 0.383, 0.8937, 0.9779], ["O", 0.2067, 0.7536, 0.6726], ["Pr", 0.728, 0.9974, 0.6068], ["Pr", 0.4625, 0.9295, 0.5449], ["O", 0.8233, 0.1007, 0.8474], ["O", 0.9862, 0.1016, 0.7496], ["Al", 0.5195, 0.5022, 0.745], ["O", 0.8463, 0.0231, 0.6773], ["Al", 0.8405, 0.2813, 0.5896], ["O", 0.4042, 0.2084, 0.8255], ["Pr", 0.0201, 0.7729, 0.8775], ["O", 0.7202, 0.3247, 0.8557], ["O", 0.6435, 0.6232, 0.6057], ["O", 0.1599, 0.99, 0.9595], ["O", 0.0463, 0.9624, 0.869], ["O", 0.6829, 0.9535, 0.8104], ["O", 0.688, 0.2046, 0.7675], ["O", 0.6578, 0.1308, 0.4395], ["Pr", 0.5491, 0.2817, 0.5728], ["Pr", 0.606, 0.1386, 0.8315], ["Al", 0.0177, 0.4207, 0.7545], ["Pr", 0.0817, 0.0, 0.7999], ["O", 0.1834, 0.2373, 0.6458], ["O", 0.8865, 0.3789, 0.5516], ["O", 0.1605, 0.3831, 0.8768], ["O", 0.5781, 0.8518, 0.594], ["O", 0.6647, 0.2928, 0.5186], ["O", 0.8255, 0.8384, 0.8764], ["O", 0.285, 0.0023, 0.8229], ["O", 0.6495, 0.995, 0.9637], ["O", 0.9105, 0.3885, 0.986], ["O", 0.0651, 0.3465, 0.7119], ["O", 0.131, 0.385, 0.7909], ["Pr", 0.7096, 0.4915, 0.654], ["O", 0.7323, 0.4986, 0.9532], ["O", 0.6396, 0.4495, 0.7717], ["Pr", 0.9382, 0.7367, 0.7637], ["O", 0.9161, 0.2404, 0.9121], ["Pr", 0.009, 0.1559, 0.6836], ["O", 0.3971, 0.4134, 0.755], ["O", 0.7254, 0.3332, 0.7005], ["O", 0.1167, 0.4611, 0.6194], ["O", 0.3761, 0.1695, 0.7096], ["O", 0.5384, 0.5094, 0.6925], ["Al", 0.0861, 0.3211, 0.8355], ["O", 0.3677, 0.5778, 0.8296], ["O", 0.7077, 0.3235, 0.6126], ["O", 0.5681, 0.0502, 0.6522], ["O", 0.952, 0.2705, 0.6253], ["Pr", 0.3323, 0.3956, 0.8186], ["O", 0.201, 0.8858, 0.7477], ["O", 0.7459, 0.6778, 0.4778], ["O", 0.1832, 0.2487, 0.4722], ["O", 0.1793, 0.4972, 0.9577], ["O", 0.0007, 0.8185, 0.6991], ["Pr", 0.2794, 0.7211, 0.797], ["O", 0.9032, 0.9166, 0.7986], ["O", 0.8278, 0.1444, 0.5679], ["O", 0.535, 0.9841, 0.481], ["O", 0.8644, 0.6396, 0.5652], ["Al", 0.5506, 0.7293, 0.6223], ["O", 0.0471, 0.6967, 0.6084], ["O", 0.306, 0.9511, 0.5877], ["O", 0.9617, 0.0676, 0.4818], ["Pr", 0.0161, 0.2532, 0.5085], ["O", 0.0374, 0.5686, 0.743], ["Pr", 0.7248, 0.0919, 0.5104], ["Al", 0.145, 0.8734, 0.6981], ["Al", 0.292, 0.1337, 0.8488], ["O", 0.2382, 0.6056, 0.559], ["Al", 0.7368, 0.3434, 0.752], ["O", 0.4414, 0.443, 0.5571], ["O", 0.1219, 0.3094, 0.5613], ["O", 0.9937, 0.4613, 0.4853], ["Pr", 0.7944, 0.0374, 0.7509], ["Pr", 0.6116, 0.3713, 0.9111], ["O", 0.5669, 0.7833, 0.6717], ["Pr", 0.4451, 0.6339, 0.8877], ["Pr", 0.2649, 0.3413, 0.7075], ["O", 0.4849, 0.2586, 0.9579], ["O", 0.6363, 0.5836, 0.8778], ["O", 0.4876, 0.734, 0.5271], ["O", 0.9434, 0.3478, 0.8464], ["Pr", 0.2912, 0.3338, 0.93], ["O", 0.5656, 0.507, 0.4736], ["O", 0.7853, 0.8364, 0.7246], ["Pr", 0.232, 0.771, 0.6023], ["Pr", 0.6244, 0.791, 0.7688], ["Al", 0.8116, 0.947, 0.8396], ["O", 0.2755, 0.5189, 0.679], ["O", 0.1051, 0.2622, 0.963], ["Pr", 0.3905, 0.5751, 0.5131], ["Al", 0.093, 0.3116, 0.6122], ["Pr", 0.3159, 0.0797, 0.6431], ["O", 0.1485, 0.0069, 0.6735], ["O", 0.4059, 0.6718, 0.6223], ["Al", 0.5354, 0.9296, 0.6824], ["O", 0.5475, 0.7313, 0.949], ["O", 0.4375, 0.8551, 0.7956], ["Al", 0.8459, 0.2403, 0.8657], ["Al", 0.8651, 0.8702, 0.681], ["O", 0.4336, 0.2955, 0.6352], ["O", 0.9903, 0.7108, 0.9476], ["Pr", 0.6935, 0.7347, 0.5443], ["O", 0.3714, 0.3943, 0.4498], ["O", 0.8791, 0.5932, 0.6525], ["O", 0.603, 0.1797, 0.8976], ["O", 0.3271, 0.7869, 0.8633], ["Pr", 0.9925, 0.4339, 0.9168], ["O", 0.3534, 0.3915, 0.9978], ["O", 0.1439, 0.6194, 0.4561], ["O", 0.4883, 0.9898, 0.8678], ["O", 0.8976, 0.5841, 0.8831], ["O", 0.8348, 0.826, 0.6314], ["Pr", 0.5605, 0.2288, 0.6848], ["Pr", 0.3743, 0.0055, 0.7501], ["O", 0.4744, 0.6485, 0.7547], ["Pr", 0.0733, 0.5872, 0.6741], ["O", 0.774, 0.6763, 0.7931], ["Al", 0.3926, 0.9073, 0.8422], ["Pr", 0.3288, 0.4719, 0.6121], ["O", 0.5707, 0.9705, 0.7314], ["Pr", 0.7545, 0.694, 0.9183], ["O", 0.4261, 0.4328, 0.8941], ["O", 0.8721, 0.3986, 0.7686], ["O", 0.8409, 0.8543, 0.9804], ["Pr", 0.7627, 0.4466, 0.5006], ["Pr", 0.0783, 0.1066, 0.9111], ["Pr", 0.783, 0.5049, 0.8265], ["Al", 0.8939, 0.6951, 0.6135], ["O", 0.3827, 0.9207, 0.6865], ["O", 0.5747, 0.0874, 0.5607], ["O", 0.8318, 0.2981, 0.4596], ["O", 0.8502, 0.8859, 0.4494], ["O", 0.088, 0.7529, 0.8142], ["O", 0.1444, 0.1795, 0.8377], ["Pr", 0.0418, 0.5347, 0.5589], ["O", 0.745, 0.9189, 0.5424], ["Pr", 0.3917, 0.6817, 0.6922]]}, "definitions": "The barrier for holes is the channel's valence edge less the insulator's, and that for electrons is the insulator's conduction edge less the channel's. By our own rule, the glass's valence edge passes over one filled level for every 20 anions, which in oxides usually puts it 0.2 to 0.7 eV under the highest, and with nitrogen can put it further. Its conduction edge passes over up to as many empty levels that are spread over fewer than ten atoms.", "notes_on_the_results": {"caveats": ["The channel has next to no gap in this calculation, and any that the real one has would lower the barrier for electrons."]}, "run_times": ["r²SCAN and HSE06 on the channel's crystal in our DFT code (8 atoms): 55 s on 16 vCPUs (Intel Xeon).", "melt, quench and vibrations of the glass with PET-MAD, 6 runs (100 atoms): 1,704 to 2,248 s each on 4 vCPUs (AMD EPYC).", "r²SCAN relaxation of the glass in our DFT code, 6 runs (100 atoms): 174 to 504 s each on 16 vCPUs (AMD EPYC).", "levels of the glass in our DFT code, once with HSE06 and twice with dielectric-dependent PBE0, 6 runs (100 atoms): 369 to 970 s each on 16 vCPUs (AMD EPYC, Intel Xeon).", "melt and quench of the insulator on the channel with PET-MAD, 10 runs (229 atoms): 411 to 1,813 s each on 16 vCPUs (AMD EPYC, Intel Xeon).", "r²SCAN relaxation of the stack in our DFT code, 10 runs (229 atoms): 398 to 864 s each on 16 vCPUs (AMD EPYC, Intel Xeon)."]}